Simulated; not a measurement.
{"fragment": "Al(CH3CH(CH2)CH3)F", "formula": "AlC4H9F", "abbreviations": {"CH3CH(CH2)CH3": "isobutyl, C4H9"}, "face": "Ni₂Al₃(10-11)", "about": "Part of a network of reactions for the thermal atomic layer deposition of Ni2Al3 on itself. The slab was cut from the crystal at rev-vdW-DF2's lattice (a = 4.023, c = 4.895 Å), and is 8.5 Å thick, with its lowest 56% of atoms held and Al outermost. In rev-vdW-DF2 it had the lowest surface energy of 27 endings of 9 low-index faces that aren't polar, each in its smallest cell, at chemical potentials midway between those of the film's equilibria with its two neighbouring solids. In rev-vdW-DF2's tests of this slab with Cl, CO and an adatom, a finer k-mesh than the energies' moved an energy of adsorption by up to 0.01 eV (0.9%), a wider cell (where the site was the same) by 0.01 eV (0.9%), and more held layers by 0.04 eV (2.9%), where the percentages are of those energies' mean size.", "method": "Plane-wave PAW DFT. rev-vdW-DF2 made the structures and vibrations, from starts that learned potentials proposed, and r²SCAN+rVV10, optB88-vdW and RPBE are single points on those structures. optB88-vdW is close kin to rev-vdW-DF2, so their agreement shows little, and RPBE has no dispersion, so it binds large fragments too weakly. A star marks what is adsorbed. Each fragment is alone in its cell on a clean face, where a film that grows is crowded and rough. Energies are electronic, with no zero-point energy unless they say so. The slab is Al60Ni30, with its lowest 50 atoms held, in a cell of 1.21 nm² by 27.5 Å, with a dipole correction. Its k-mesh is 2×2 shifted for structures and 3×3 for energies, which are extrapolated from a Gaussian smearing of 0.2 eV. Each energy had a search for lower electronic states. rev-vdW-DF2's also tested for a magnet, and the other methods have spin only where it found one. Free molecules and solids were relaxed in rev-vdW-DF2 too, in cells and meshes of their own, and each method has one cutoff for them and the slab. Atoms count as bonded within 1.22 times the sum of their covalent radii plus 0.1 Å, and hollows of different stacking aren't told apart. Wavenumbers are with the slab held still, so by the reduced mass the stretch of a bond to one of its atoms is too low, by up to about half where that atom is much the lighter.", "search": "The learned potential PET-MAD relaxed 112 starts, which were made by docking it at random sites. It then tried 96 changes to the lowest. Another learned potential relaxed 144 more starts. DFT relaxed 4 of the proposed structures.", "known_errors": ["Against 9 binding energies of H, O and small molecules on Ru, Rh and Ir, derived from measurements, the mean absolute error was 0.33 eV (29% of the mean size) in rev-vdW-DF2, 0.49 (43%) in r²SCAN+rVV10, 0.33 (29%) in optB88-vdW and 0.29 (25%) in RPBE. In rev-vdW-DF2, all of them were too strong. RPBE's error is mostly that of NH₃ and two alkanes, which it binds too weakly or not at all. In rev-vdW-DF2, 7 differences between them of over 0.2 eV (0.61 on average) were 25% off, and 100% had the right sign. So rev-vdW-DF2 missed our pass mark (0.2 eV and 25%, with differences under 50% off and 85% right in sign). Trends between faces are barely tested. No measured case had a halogen, a precursor or a large ligand, or was on Mo or a compound.", "In all 26 whole reactions that were checked against tabulated enthalpies (of metal halides, carbonyls and RuO₄), all four methods put the way from the gaseous precursor to the film too far uphill, by a mean 1.6 to 1.9 eV a molecule (47% to 57% of the mean size). Their spread doesn't show this error, and how it's shared among the steps is unknown.", "A random 75 early fragments were searched again, about three times as hard and from another seed. In rev-vdW-DF2 that found a state over 0.1 eV lower (3% of a mean formation energy) in 6 of them, by at most 0.8 eV. The larger ones among them had had about 50 to 65 starts on PET-MAD, where later ones have 112."], "first_starts_that_became_something_else_on_PET-MAD": {"AlF* + CH3CH(CH2)CH3*": 2}, "formation_energy_eV": {"reaction": "Al(solid) + 4 CH4(g) + HF(g) → Al(CH3CH(CH2)CH3)F* + 4 H2(g)", "rev-vdW-DF2": -0.09, "r²SCAN+rVV10": 0.06, "optB88-vdW": -0.37, "RPBE": 1.18, "range": "1.55 eV, 365% of their mean size (0.43 eV without RPBE)", "signs": "differ"}, "in_rev-vdW-DF2": {"bonded": "Al to 4 Al; F to 1 Al", "bonds_to_the_slab_Å": {"Al1–Al(s)": [2.68, 2.75, 2.75, 2.78], "F15–Al(s)": [1.85]}, "own_bonds_Å": {"Al1–C2": 1.99, "C2–C5": 1.54, "C5–C7": 1.53, "C5–C11": 1.53, "Al1–F15": 1.9}, "bader_charge_e": -0.52, "bader_charges_e": {"Al1": 1.18, "C2": -0.66, "C5": 0.09, "C7": 0.01, "C11": 0.01, "F15": -0.98}, "work_function_eV": {"clean": 3.87, "with_it": 3.89}, "largest_move_of_a_slab_atom_Å": 0.3, "poses_and_their_eV_above_it_on_the_structures_mesh": [["Al to 4 Al; F to 1 Al", 0.0], ["Al to 4 Al; F to 1 Al", 0.03]], "structure_Å": "Al1 0.00 0.00 1.98; C2 -0.24 -0.38 3.92; H3 0.77 -0.41 4.36; H4 -0.74 0.51 4.35; C5 -1.02 -1.65 4.29; H6 -1.07 -1.71 5.40; C7 -2.47 -1.60 3.79; H8 -3.03 -2.49 4.11; H9 -2.99 -0.70 4.15; H10 -2.49 -1.58 2.68; C11 -0.31 -2.91 3.80; H12 0.72 -2.97 4.17; H13 -0.84 -3.82 4.13; H14 -0.27 -2.93 2.70; F15 0.98 1.63 1.95; Al(s) 1.71 -1.00 0.08; Al(s) -1.69 1.03 0.07; Al(s) 1.06 1.76 0.11; Al(s) -0.93 -1.56 0.01"}, "run_times": ["a search for a fragment's poses with the learned potential PET-MAD (105 atoms): 972 s on 16 vCPUs (Intel Xeon).", "relaxations with a learned potential, and not DFT (105 atoms): 13 s on one shared H100.", "rev-vdW-DF2 relaxation of a slab, 5 runs (90 to 105 atoms): 31 to 343 s each on 16 vCPUs (AMD EPYC, Intel Xeon).", "rev-vdW-DF2 single point on a slab, with a search for lower electronic states, 3 runs (90 to 105 atoms): 22 to 587 s each on 16 vCPUs (AMD EPYC, Intel Xeon).", "r²SCAN+rVV10 single point on a slab, with a search for lower electronic states, 2 runs (90 to 105 atoms): 167 to 209 s each on 16 vCPUs (AMD EPYC, Intel Xeon).", "optB88-vdW single point on a slab, with a search for lower electronic states, 2 runs (90 to 105 atoms): 47 to 123 s each on 16 vCPUs (AMD EPYC, Intel Xeon).", "RPBE single point on a slab, with a search for lower electronic states, 2 runs (90 to 105 atoms): 92 to 205 s each on 16 vCPUs (Intel Xeon).", "rev-vdW-DF2 force constants of an adsorbate by finite differences in the DFT code, 3 runs (105 atoms): 399 to 746 s each on 16 vCPUs (AMD EPYC, Intel Xeon)."]}